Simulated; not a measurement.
{"fragment": "WO2I", "formula": "WO2I", "face": "W(110)", "about": "Part of a network of reactions for the thermal atomic layer deposition of W on itself. The slab was cut from the crystal at rev-vdW-DF2's lattice (a = 3.172 Å), and is 6.7 Å thick, with its lowest 50% of atoms held. In rev-vdW-DF2's tests of this slab with Cl, CO and an adatom, a finer k-mesh than the energies' moved an energy of adsorption by up to 0.04 eV (2.1%), a wider cell (where the site was the same) by 0.010 eV (0.5%), and more held layers by 0.02 eV (0.8%), where the percentages are of those energies' mean size.", "method": "Plane-wave PAW DFT. rev-vdW-DF2 made the structures and vibrations, from starts that learned potentials proposed, and r²SCAN+rVV10, optB88-vdW and RPBE are single points on those structures. optB88-vdW is close kin to rev-vdW-DF2, so their agreement shows little, and RPBE has no dispersion, so it binds large fragments too weakly. A star marks what is adsorbed. Each fragment is alone in its cell on a clean face, where a film that grows is crowded and rough. Energies are electronic, with no zero-point energy unless they say so. The slab is W64, with its lowest 32 atoms held, in a cell of 1.14 nm² by 22.5 Å, with a dipole correction. Its k-mesh is 3×3 for structures and 3×3 for energies, which are extrapolated from a Gaussian smearing of 0.2 eV. Each energy had a search for lower electronic states. rev-vdW-DF2's also tested for a magnet, and the other methods have spin only where it found one. Free molecules and solids were relaxed in rev-vdW-DF2 too, in cells and meshes of their own, and each method has one cutoff for them and the slab. Atoms count as bonded within 1.22 times the sum of their covalent radii plus 0.1 Å, and hollows of different stacking aren't told apart. Wavenumbers are with the slab held still, so by the reduced mass the stretch of a bond to one of its atoms is too low, by up to about half where that atom is much the lighter.", "search": "The learned potential PET-MAD relaxed 112 starts, which were made by docking it at random sites. It then tried 64 changes to the lowest. Another learned potential relaxed 144 more starts. DFT relaxed 6 of the proposed structures.", "known_errors": ["Against 9 binding energies of H, O and small molecules on Ru, Rh and Ir, derived from measurements, the mean absolute error was 0.33 eV (29% of the mean size) in rev-vdW-DF2, 0.49 (43%) in r²SCAN+rVV10, 0.33 (29%) in optB88-vdW and 0.29 (25%) in RPBE. In rev-vdW-DF2, all of them were too strong. RPBE's error is mostly that of NH₃ and two alkanes, which it binds too weakly or not at all. In rev-vdW-DF2, 7 differences between them of over 0.2 eV (0.61 on average) were 25% off, and 100% had the right sign. So rev-vdW-DF2 missed our pass mark (0.2 eV and 25%, with differences under 50% off and 85% right in sign). Trends between faces are barely tested. No measured case had a halogen, a precursor or a large ligand, or was on Mo or a compound.", "In all 26 whole reactions that were checked against tabulated enthalpies (of metal halides, carbonyls and RuO₄), all four methods put the way from the gaseous precursor to the film too far uphill, by a mean 1.6 to 1.9 eV a molecule (47% to 57% of the mean size). Their spread doesn't show this error, and how it's shared among the steps is unknown.", "A random 75 early fragments were searched again, about three times as hard and from another seed. In rev-vdW-DF2 that found a state over 0.1 eV lower (3% of a mean formation energy) in 6 of them, by at most 0.8 eV. The larger ones among them had had about 50 to 65 starts on PET-MAD, where later ones have 112."], "first_starts_that_became_something_else_on_PET-MAD": {"WO2* + I*": 39, "WOI* + O*": 1}, "adsorption_energy_eV": {"reaction": "WO2I(g) → WO2I*", "unpaired_electrons_in_the_gas": 1, "rev-vdW-DF2": -5.46, "r²SCAN+rVV10": -5.89, "optB88-vdW": -5.37, "RPBE": -3.82, "range": "2.07 eV, 40% of their mean size (0.52 eV without RPBE)", "signs": "agree"}, "formation_energy_eV": {"reaction": "W(solid) + HI(g) + 2 H2O(g) → WO2I* + 2.5 H2(g)", "rev-vdW-DF2": -3.67, "r²SCAN+rVV10": -3.87, "optB88-vdW": -3.92, "RPBE": -2.48, "range": "1.44 eV, 41% of their mean size (0.25 eV without RPBE)", "signs": "agree"}, "desorption": {"about": "Whole, by detailed balance with an ideal gas, assuming that every collision sticks with no barrier, on 15 sites a nm². It may react sooner. The adsorbate's atoms vibrate harmonically on a rigid slab, with imaginary modes and those under 50 cm⁻¹ raised to that, which understates the entropy of what is loosely bound.", "°C": [200, 300, 400], "rev-vdW-DF2_zero_point_change_on_adsorbing_eV": 0.02, "free_energy_of_adsorption_at_10_Pa_eV": {"rev-vdW-DF2": [-3.96, -3.66, -3.36], "r²SCAN+rVV10": [-4.39, -4.08, -3.79], "optB88-vdW": [-3.87, -3.56, -3.27], "RPBE": [-2.32, -2.02, -1.72]}, "log10_rate_constant_per_s": {"rev-vdW-DF2": [-38.6, -28.6, -21.6], "r²SCAN+rVV10": [-43.1, -32.3, -24.8], "optB88-vdW": [-37.6, -27.7, -20.9], "RPBE": [-21.1, -14.1, -9.3], "range": [22.0, 18.2, 15.5], "range_without_RPBE": [5.5, 4.6, 3.9]}}, "in_rev-vdW-DF2": {"bonded": "W to 4 W; I to 2 W; O to 1 W; O to 2 W", "bonds_to_the_slab_Å": {"W1–W(s)": [2.49, 2.77, 2.83, 3.12], "I2–W(s)": [2.93, 3.3], "O3–W(s)": [2.04], "O4–W(s)": [2.1, 2.26]}, "own_bonds_Å": {"W1–I2": 2.85, "W1–O3": 1.84, "W1–O4": 1.94}, "bader_charge_e": -1.36, "bader_charges_e": {"W1": 1.13, "I2": -0.35, "O3": -1.02, "O4": -1.11}, "work_function_eV": {"clean": 5.02, "with_it": 4.72}, "d_band_centre_of_the_bonded_atoms_when_clean_eV": 0.0, "largest_move_of_a_slab_atom_Å": 0.21, "wavenumbers_cm-1": "24 58 74 92 120 159 201 246 364 384 551 701", "poses_and_their_eV_above_it_on_the_structures_mesh": [["W to 4 W; I to 2 W; O to 1 W; O to 2 W", 0.0], ["W to 3 W; I to 2 W; O to 1 W (×2)", 0.01], ["W to 4 W; I to 2 W; O to 3 W; O to 1 W", 0.04], ["W to 4 W; I to 3 W; O to 1 W (×2)", 0.14]], "structure_Å": "W1 0.00 0.00 2.01; I2 -0.05 -2.73 2.80; O3 -1.32 1.27 2.21; O4 1.91 0.16 1.71; W(s) -0.68 -1.20 -0.06; W(s) -1.59 1.48 0.20; W(s) 2.19 -1.12 0.08; W(s) 1.23 1.51 0.03; W(s) 0.32 -3.75 0.08"}, "doubts": ["Some of these results are doubtful; see the notes after them."], "notes_on_the_results": {"doubts": ["In DFT 2 of its 6 starts didn't stay whole, and the lowest of those became WO2* + I*, so this minimum may be a high and short-lived one, whose energy is no guide to how strongly the face binds it."]}, "run_times": ["a search for a fragment's poses with the learned potential PET-MAD (68 atoms): 384 s on 16 vCPUs (AMD EPYC).", "relaxations with a learned potential, and not DFT (68 atoms): 16 s on one shared H100.", "rev-vdW-DF2 relaxation of a slab, 7 runs (64 to 68 atoms): 78 to 1,319 s each on 16 vCPUs (AMD EPYC, Intel Xeon).", "rev-vdW-DF2 single point on a slab, with a search for lower electronic states, 4 runs (64 to 68 atoms): 35 to 435 s each on 16 vCPUs (AMD EPYC).", "r²SCAN+rVV10 single point on a slab, with a search for lower electronic states, 2 runs (64 to 68 atoms): 138 to 196 s each on 16 vCPUs (AMD EPYC, Intel Xeon).", "optB88-vdW single point on a slab, with a search for lower electronic states, 2 runs (64 to 68 atoms): 57 to 75 s each on 16 vCPUs (AMD EPYC).", "RPBE single point on a slab, with a search for lower electronic states, 2 runs (64 to 68 atoms): 36 to 80 s each on 16 vCPUs (AMD EPYC, Intel Xeon).", "rev-vdW-DF2 force constants of an adsorbate by finite differences in the DFT code (68 atoms): 2,413 s on 16 vCPUs (Intel Xeon)."]}